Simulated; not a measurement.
{"formula": "La5B2N6", "space_group": "C2/m", "property": "electric field gradients and quadrupole couplings", "method": {"name": "r²SCAN", "program": "dft", "known_error": "In our tests on 74 crystals, 83 quadrupole couplings of various elements lay typically 10% from the measured ones, and within 25% four times in five, though small ones can be far off."}, "notes": ["The gradients are for atoms at rest. Vzz is the tensor's principal value of largest size. A coupling is the size of eQVzz/h, for the isotope's tabulated quadrupole moment Q (Stone, IAEA, INDC(NDS)-0833, 2021). A site's number counts its element's sites in the structure's order."], "values": {"sites": {"La1": {"Vzz_1e21_V_per_m2": -7.21, "asymmetry": 0.51, "isotope": "139La", "quadrupole_coupling_size_MHz": 35.9, "highest_NQR_line_MHz": 7.5}, "La2": {"Vzz_1e21_V_per_m2": 8.67, "asymmetry": 0.24, "isotope": "139La", "quadrupole_coupling_size_MHz": 43.2, "highest_NQR_line_MHz": 9.21}, "La3": {"Vzz_1e21_V_per_m2": -11.6, "asymmetry": 0.15, "isotope": "139La", "quadrupole_coupling_size_MHz": 57.7, "highest_NQR_line_MHz": 12.3}, "B": {"Vzz_1e21_V_per_m2": 2.23, "asymmetry": 0.08, "Vzz_axis": "along b", "isotope": "11B", "quadrupole_coupling_size_MHz": 2.19, "highest_NQR_line_MHz": 1.1}, "N1": {"Vzz_1e21_V_per_m2": 2.35, "asymmetry": 0.06, "isotope": "14N", "quadrupole_coupling_size_MHz": 1.16, "highest_NQR_line_MHz": 0.888}, "N2": {"Vzz_1e21_V_per_m2": 2.21, "asymmetry": 0.24, "isotope": "14N", "quadrupole_coupling_size_MHz": 1.09, "highest_NQR_line_MHz": 0.883}, "N3": {"Vzz_1e21_V_per_m2": 0.6, "asymmetry": 0.01, "isotope": "14N", "quadrupole_coupling_size_MHz": 0.295, "highest_NQR_line_MHz": 0.222}}}, "structure": {"cell": {"a": 12.56, "b": 3.699, "c": 9.051, "beta": 105.55}, "sites": [["La", "2a", 0, 0, 0], ["La", "4i", 0.3083, 0, 0.1816], ["La", "4i", 0.3751, 0, 0.6256], ["B", "4i", 0.0546, 0, 0.5889], ["N", "4i", 0.0257, 0, 0.7364], ["N", "4i", 0.1707, 0, 0.5825], ["N", "4i", 0.3438, 0, 0.922]], "relaxed_in": "r²SCAN", "starting_structure": "a measured one from the Crystallography Open Database"}, "ground_state": {"method": "r²SCAN", "program": "dft", "energy_above_hull_meV_per_atom": 0, "magnetic_order": "none"}, "notes_on_the_results": {"notes": ["By Löwdin's projections, B's p orbital along the axis of Vzz holds 0.67 electrons, and the two across it 0.80 each on average. These counts move charge from anions to cations, so they compare only between sites with like neighbours, and to about 0.03 electron. So small an imbalance says little about the gradient.", "At La1, La2, La3, N1, N2 and N3, a coarser mesh of k-points may change the gradient by up to a quarter, or by 0.04 × 10²¹ V/m² where it is small."]}, "run_times": {"this_property": ["r²SCAN single point with electric field gradients, 2 runs (13 atoms): 17 s (480 k-points) and 27 s (960 k-points) on 16 vCPUs (AMD EPYC).", "r²SCAN single point (13 atoms, 480 k-points): 25 s on 16 vCPUs (AMD EPYC).", "Together these used 18 vCPU-minutes."]}}